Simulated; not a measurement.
{"formula": "InAs", "space_group": "P6_3mc", "property": "lattice thermal conductivity", "of": {"temperature_K": 300}, "method": {"name": "the phonons' Boltzmann equation with three-phonon, four-phonon and isotope scattering, and wave-like tunnelling between branches, on forces from r²SCAN+rVV10", "program": "The DFT code, phono3py 4.13 and FourPhonon 1.3, with our own scripts for the force constants", "known_error": "In our test of r²SCAN near 300 K on 44 crystals that are bonded in three dimensions, it lay typically 13% above single crystals' measured values and 50% above polycrystals', and one in ten was off by a factor of 2."}, "notes": ["The conductivity is a mean over directions, for the perfect lattice as it is at 0 K, whether or not that survives to this temperature.", "The force constants were fitted to the forces in 108 randomly displaced supercells, without the long-range forces of Born charges, for which the crystal's gap in r²SCAN+rVV10 is too narrow.", "The strongest bonds set the cubic forces' share, which says little of a loosely held atom.", "The carriers' medians are weighted by the heat that each mode carries, and that of the free path needn't be the product of the other two. These medians follow whichever modes still carry the heat, so more scattering can raise them.", "Branches are counted from the lowest at each wavevector.", "The phonons' mesh has 3,971 wavevectors, and a listed mode's share of the heat is that of all its equivalent wavevectors together. The modes nearest Γ also stand for the longer waves that the mesh misses, so their shares, and those of the lowest frequencies, depend on the mesh. The four-phonon rates are sampled at random, so the lifetime and share of a mode that is scattered mostly that way can be far off.", "The grains' walls are taken to scatter every phonon.", "Wavevectors q are in the reciprocal axes of the conventional cell."], "caution": "The crystal's structure or ground state is in some doubt; see the notes after the results.", "values": {"conductivity_W_per_m_K": 24, "conductivity_by_axis_W_per_m_K": {"a": 24, "b": 24, "c": 25}, "isotopically_pure_conductivity_W_per_m_K": 24, "conductivity_in_100_nm_grains_W_per_m_K": 7.6, "lattice_thermal_diffusivity_mm2_per_s": 17, "isochoric_heat_capacity_MJ_per_m3_K": 1.4, "heat_carriers": {"median_free_path_nm": 370, "median_speed_km_per_s": 2.0, "median_lifetime_ps": 180, "percent_of_heat_capacity_that_carries_half_the_heat": 1.1}, "frequency_below_which_heat_is_carried_cm-1": {"50%": 34, "90%": 76}, "percent_of_heat_by_frequency_cm-1": {"0 to 20": 22, "20 to 40": 37, "40 to 60": 26, "60 to 80": 6, "80 to 100": 3, "100 to 120": 2, "over 120": 4}, "percent_of_heat_by_branch": {"1": 26, "2": 28, "3": 24, "4": 6, "5": 13, "6": 1, "7 to 12": 1}, "modes_that_carry_the_most_heat": [{"branch": 3, "at": "q = (1/19, 0, 1/11)", "equivalent_wavevectors": 12, "frequency_cm-1": 26, "speed_km_per_s": 4.0, "lifetime_ps": 650, "percent_of_heat": 7.6}, {"branch": 3, "at": "q = (1/19, 0, 0)", "equivalent_wavevectors": 6, "frequency_cm-1": 20, "speed_km_per_s": 4.2, "lifetime_ps": 770, "percent_of_heat": 5.6}, {"branch": 2, "at": "q = (1/19, 0, 1/11)", "equivalent_wavevectors": 12, "frequency_cm-1": 16, "speed_km_per_s": 2.4, "lifetime_ps": 840, "percent_of_heat": 3.5}, {"branch": 3, "at": "q = (0, 0, 1/11)", "equivalent_wavevectors": 2, "frequency_cm-1": 19, "speed_km_per_s": 4.5, "lifetime_ps": 900, "percent_of_heat": 2.5}, {"branch": 1, "at": "q = (1/19, 0, 1/11)", "equivalent_wavevectors": 12, "frequency_cm-1": 13, "speed_km_per_s": 2.0, "lifetime_ps": 660, "percent_of_heat": 1.9}, {"branch": 2, "at": "q = (1/19, 0, 0)", "equivalent_wavevectors": 6, "frequency_cm-1": 10, "speed_km_per_s": 2.1, "lifetime_ps": 950, "percent_of_heat": 1.7}, {"branch": 2, "at": "q = (1/19, 0, 2/11)", "equivalent_wavevectors": 12, "frequency_cm-1": 22, "speed_km_per_s": 2.4, "lifetime_ps": 430, "percent_of_heat": 1.5}, {"branch": 2, "at": "q = (1/19, 1/19, 1/11)", "equivalent_wavevectors": 12, "frequency_cm-1": 20, "speed_km_per_s": 2.2, "lifetime_ps": 490, "percent_of_heat": 1.4}], "heat_capacity_weighted_anharmonic_linewidth_percent_of_frequency": 1.0, "cubic_forces_at_classical_thermal_displacements_percent_of_harmonic": 18, "four_phonon_percent_of_heat_carrying_phonons_scattering": 28, "tunnelling_percent_of_conductivity": 0}, "measured": ["Measured on InAs (P63mc): thermal conductivity 14 W/(m K) (nanostructure, 70 nm, along c, 295 K, 3-omega on suspended single nanowires)."], "structure": {"cell": {"a": 4.291, "c": 7.054}, "sites": [["In", "2b", "1/3", "2/3", 0], ["As", "2b", "1/3", "2/3", 0.3743]], "relaxed_in": "r²SCAN+rVV10", "starting_structure": "a calculated one from the Open Quantum Materials Database"}, "ground_state": {"method": "r²SCAN+rVV10", "program": "dft", "energy_above_hull_meV_per_atom": 7, "magnetic_order": "none"}, "notes_on_the_results": {"notes": ["The conductivity would be 49% higher without four-phonon scattering, and 1% lower in the relaxation-time approximation.", "Our own correction for the longest sound waves, which phono3py's mesh samples poorly, gives 10% of the conductivity.", "A separate calculation of its harmonic spectrum, by frozen waves, found no imaginary mode at its own wavevectors.", "The remaining notes are on the crystal's structure and ground state.", "The crystal lies 7 meV per atom above another structure of this formula, a measured one (COD 1537448) in space group F-43m.", "In r²SCAN+rVV10, a gap as narrow as this crystal's is often half the real one, or less."]}, "run_times": {"this_property": ["Drawing of randomly displaced supercells: 1 s on 4 vCPUs (AMD EPYC).", "r²SCAN+rVV10 single point, 108 runs: from 7 s (16 atoms, 36 k-points) to 54 s (32 atoms, 60 k-points) on 16 vCPUs (AMD EPYC), summing to 34 min.", "r²SCAN+rVV10 single point, 4 runs (16 atoms, 3×3×3 k-mesh): 15 to 19 s each on 4 vCPUs (AMD EPYC), summing to 71 s.", "phono3py and FourPhonon, phonon Boltzmann transport with three-phonon scattering and randomly sampled four-phonon processes, after a fit of force constants to given forces (4 atoms, 3,971 three-phonon q-points): 3.6 min on 16 vCPUs (AMD EPYC).", "Together these used 10 vCPU-hours."]}}